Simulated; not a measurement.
{"formula": "NiInTaSe3", "space_group": "P2_1/m", "property": "Bader charges", "method": {"name": "r²SCAN, with Bader's analysis of the density", "program": "our DFT code", "known_error": "In our tests on over 100 crystals, our DFT code's and VASP's mean charges of an element differed by 0.01 e in the median, and by about 0.3 e at most, in perchlorates, where our DFT code's match a calculation with all the electrons."}, "notes": ["Sites are numbered by element in the order of the structure's list, and are given only where an element's atoms differ by 0.05 e or more.", "A Bader charge is not an oxidation state: in a salt it's usually smaller, and in an alloy it also counts how the atoms share the space.", "Our own script averages the atoms' charges, and gives any maximum of the density on a bond between two like atoms of a non-metal or metalloid to those atoms.", "Electrons between the atoms, as in an electride, count as an atom's unless the density has a maximum there.", "The values leave out spin–orbit coupling."], "caution": "The crystal's structure or ground state is in some doubt; see the notes after the results.", "values": {"mean_charges_e": {"Ni": 0.14, "In": 0.64, "Ta": 1.73, "Se": -0.84}, "charges_of_unlike_sites_e": {"Se1": -0.71, "Se2": -0.82, "Se3": -0.98}, "mean_basin_volumes_Å3": {"Ni": 12.5, "In": 28.7, "Ta": 13.4, "Se": 27.2}}, "structure": {"cell": {"a": 8.233, "b": 3.597, "c": 9.888, "beta": 111.49}, "sites": [["Ni", "2e", 0.0248, 0.25, 0.1117], ["In", "2e", 0.4654, 0.25, 0.7939], ["Ta", "2e", 0.9649, 0.25, 0.6844], ["Se", "2e", 0.1765, 0.25, 0.942], ["Se", "2e", 0.2649, 0.25, 0.3334], ["Se", "2e", 0.8344, 0.25, 0.3858]], "relaxed_in": "r²SCAN", "starting_structure": "a calculated one from the Alexandria database"}, "ground_state": {"method": "r²SCAN", "program": "our DFT code", "energy_above_hull_meV_per_atom": 87, "magnetic_order": "none"}, "notes_on_the_results": {"notes": ["The remaining notes are on the crystal's structure and ground state.", "The ground state's bands, in r²SCAN, touch or overlap only slightly, and that functional can close a real gap."]}, "run_times": {"this_property": ["Our DFT code, r²SCAN single point with Bader charges (12 atoms, 320 k-points): 20 s on 16 vCPUs (AMD EPYC)."]}}